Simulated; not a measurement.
{"formula": "LiTaO3", "space_group": "R-3c", "property": "orbital make-up of the electronic states", "method": {"name": "r²SCAN, with Löwdin's projections of the states", "program": "our DFT code", "known_error": "In our tests on 61 crystals, our DFT code and VASP agreed within 0.05 eV on a centre and 1 point on a share nine times in ten, but another choice of orbitals often changes a share by 10 to 60% of itself, and typically moves a centre by 0.1 eV, or by 0.3 for an early metal's d and 0.7 for a metal's p."}, "notes": ["Our DFT code projects the states on free atoms' orbitals, made orthogonal by Löwdin's method, and our own script averages over energy, so counts and shares are approximate.", "A shell's centre is the mean energy of the middle 80% of its filled states, over all its element's atoms, and its marks are the means around their 10% and 90% points. Its count includes its share of the bonds, so a formally empty shell has one too.", "What a shell has below the lowest energy that is counted, as in the 2s bands of N, O and F, is left out, so its count can be short.", "Energies are from the valence-band top, and states are counted down to −12 eV. A shell may have gaps between its marks, so its centre is a mean and needn't be a level. Weight in a distant band can pull a mark far out, and the centre too.", "The shares of the highest filled and the lowest empty state are means over any states that are degenerate with them. Those within 0.3 eV can differ, since a flatter band nearby can outweigh that state.", "The rest of the states lies in shells that aren't named, such as most elements' outer s, or in no orbital, as between the atoms. Most metals' empty p shells aren't projected on, so their neighbours' counts and shares take in part of that weight.", "These states are calculated without spin–orbit coupling, which would split Ta 5d.", "The remaining notes are on the crystal's structure and ground state.", "In a wide-gap oxide of Ti, V, Nb, Ta, Mo or W, the gap in r²SCAN is typically 0 to 15% below the measured edge of absorption, by our tests."], "values": {"filled_shells": {"Ta 5d": {"electrons_per_atom": 2.3, "centre_eV": -3.49, "lower_mark_eV": -4.9, "upper_mark_eV": -1.5}, "O 2p": {"electrons_per_atom": 5.0, "centre_eV": -2.01, "lower_mark_eV": -4.4, "upper_mark_eV": -0.3}}, "shares_within_0.3_eV_of_the_valence_band_top_percent": {"O 2p": 97, "Ta 5d": 1, "the rest": 2}, "shares_within_0.3_eV_of_the_conduction_band_bottom_percent": {"Ta 5d": 95, "O 2p": 4, "the rest": 1}, "shares_of_the_highest_filled_state_percent": {"O 2p": 98, "Ta 5d": 1, "the rest": 1}, "shares_of_the_lowest_empty_state_percent": {"Ta 5d": 99}}, "structure": {"cell": {"a": 5.181, "c": 13.685}, "sites": [["Li", "6a", 0, 0, 0.25], ["Ta", "6b", 0, 0, 0], ["O", "18e", 0.379, 0, 0.25]], "relaxed_in": "r²SCAN", "starting_structure": "a calculated one from the Open Quantum Materials Database"}, "ground_state": {"method": "r²SCAN", "program": "our DFT code", "energy_above_hull_meV_per_atom": 17, "magnetic_order": "none"}, "notes_on_the_results": {"notes": ["The remaining notes are on the crystal's structure and ground state.", "The crystal lies 17 meV per atom above another structure of this formula, a measured one (COD 2101846) in space group R3c."]}, "run_times": {"this_property": ["Our DFT code, r²SCAN single point with density of states (10 atoms, 6×6×6 k-mesh, 13×13×13 k-mesh for the density of states): 7 s on 16 vCPUs (AMD EPYC)."]}}